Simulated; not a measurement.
{"material": "amorphous Hf₅₅Al₄₅ oxide", "family": "amorphous high-κ oxides", "design": {"base": "Hf", "second": "Al", "second_percent": 45, "third": null, "third_percent": 0, "fourth": null, "fourth_percent": 0, "nitrogen": 0}, "nominal_atomic_percent": {"Al": 16.22, "Hf": 19.82, "O": 63.96}, "method": "One cell of this glass, which learned potentials quenched from the melt and DFT then relaxed. One cell's values scatter about the glass's. Springs kept the hot anions from pairing. So fast a quench leaves more disorder than a real glass has, and the composition may really crystallise or unmix. VASP then calculated the cells in r²SCAN+rVV10 at one k-point, without spin. A cell counts as relaxed if no force is over 0.15 eV/Å. A learned potential proposes how the ions follow a strain or a field, and directions in which it slides are pinned. That can leave one cell's modulus a fifth too high. The moduli are Voigt's averages, an upper bound. Neighbours are counted within 1.32 times the cation's usual distance to its three nearest anions, and their means are over the cations. The mean bond length averages each kind of bond's median. The formation energy is from the elements' crystals and molecules, whose runs had their own cutoff and k-meshes, with no correction. The electrons' responses are plain r²SCAN's. The spectrum is of independent electrons on a finer mesh, with the empty bands raised by HSE06's shift. Tauc's line is fitted where α is 30,000 to 200,000 per cm, and no gap is given where it ends well below the cells' lowest transitions. The index is at 633 nm, from ε∞ in a finite field, with that spectrum's dispersion.", "check_against_measurements": {"summary": "Against measurements on dense films and bulk glasses of oxides and oxynitrides, this method's mean error, and its root-mean-square error in a change, were: density 1% low and 5% (45 cases); Young's modulus 18% low and 21% (29 cases); index 1% high and 3% (34 cases); dielectric constant κ 3% low and 37% (76 cases); Tauc gap 13% low and 23% (31 cases, and 1 with no value). Over amorphous materials of all sorts, they were 1% high and 2% for 50 bond lengths, and 1% high and 13% for 53 coordination numbers. No formation energy or thermal conductivity was compared.", "properties": {"density": {"bar": "met", "least_change_taken_as_resolved": "12%"}, "Young's modulus": {"bar": "missed, with an error in a change of 21% (23% among films), against a bar of 11% and 64% for predicting no change", "least_change_taken_as_resolved": "26%"}, "refractive index": {"bar": "missed, with an error in a change of 4.1% among films, against a bar of 3.5% and 19% for predicting no change", "least_change_taken_as_resolved": "7%"}, "dielectric constant κ": {"bar": "missed, with an error in a change of 37% (45% among films), against a bar of 15% and 90% for predicting no change", "least_change_taken_as_resolved": "57%"}, "Tauc gap": {"bar": "missed, with an error in a change of 23%, against a bar of 9% and 39% for predicting no change", "least_change_taken_as_resolved": "26%"}, "mean bond length": {"bar": "missed, with an error in a change of 2.7% among films, against a bar of 2% and 22% for predicting no change", "least_change_taken_as_resolved": "4%"}, "mean coordination number": {"bar": "missed, with an error in a change of 13% (15% among films), against a bar of 10% and 69% for predicting no change", "least_change_taken_as_resolved": "17%"}}}, "atoms_in_the_cell": {"Al": 16, "Hf": 20, "O": 64}, "density_g_per_cm3": 7.331, "youngs_modulus_gpa": 151.741, "mean_coordination": 5.583, "mean_bond_length_angstrom": 1.999, "formation_energy_ev_per_atom": -3.528, "static_dielectric_constant": 15.758, "refractive_index": 1.958, "tauc_gap_ev": 5.81, "bulk_modulus_gpa": 160.406, "shear_modulus_gpa": 56.521, "electronic_dielectric_constant": 3.742, "hse06_gap_between_levels_at_gamma_ev": 5.696, "failures": [], "structure_from_the_learned_potential": {"cubic_cell_side_angstrom": 10.453, "positions_angstrom": {"Al": [[5.423, 5.943, 7.554], [8.825, 5.858, 7.01], [7.483, 2.91, 7.046], [6.168, 1.794, 9.828], [1.808, 9.381, 0.691], [5.457, 0.955, 3.534], [3.508, 1.367, 1.224], [10.093, 6.467, 9.852], [7.092, 7.484, 5.17], [4.143, 8.552, 2.275], [2.618, 8.754, 8.483], [1.456, 5.857, 6.941], [0.161, 3.304, 6.653], [10.284, 7.884, 5.593], [6.763, 4.496, 4.472], [7.105, 9.5, 3.297]], "Hf": [[7.137, 4.592, 9.817], [0.128, 1.231, 9.119], [5.144, 0.327, 7.017], [4.202, 3.216, 5.569], [1.158, 2.461, 3.421], [3.13, 5.611, 3.476], [5.658, 8.81, 9.629], [9.652, 4.995, 3.99], [1.662, 0.184, 6.247], [5.19, 3.823, 1.601], [3.512, 7.766, 5.702], [7.653, 6.941, 1.548], [3.435, 3.084, 8.593], [0.575, 7.086, 2.105], [1.133, 3.702, 0.334], [10.385, 9.859, 3.607], [8.819, 9.726, 0.192], [8.225, 9.876, 6.847], [3.521, 6.279, 0.04], [8.472, 2.222, 2.107]], "O": [[1.163, 9.045, 2.294], [5.141, 4.723, 10.024], [2.611, 4.655, 9.603], [9.965, 9.819, 5.673], [1.55, 4.142, 7.265], [8.591, 7.691, 6.466], [6.43, 9.325, 7.709], [7.35, 1.183, 6.685], [2.797, 3.505, 4.169], [0.11, 3.398, 4.879], [4.368, 4.474, 7.247], [4.796, 6.996, 8.868], [5.147, 1.84, 8.26], [4.968, 7.789, 0.883], [6.566, 5.339, 1.485], [7.851, 5.777, 5.069], [4.095, 9.748, 8.684], [2.725, 5.905, 5.463], [8.595, 9.424, 2.263], [4.445, 2.314, 0.058], [10.272, 3.508, 2.127], [8.959, 3.956, 6.889], [3.448, 4.773, 1.59], [6.874, 2.879, 0.783], [2.717, 7.106, 1.879], [5.307, 9.734, 3.011], [5.524, 7.007, 6.083], [6.947, 7.624, 3.316], [1.584, 0.654, 4.232], [6.33, 3.581, 5.876], [9.994, 7.841, 3.865], [10.181, 3.175, 9.586], [9.096, 10.176, 8.638], [6.521, 0.126, 10.264], [1.532, 8.552, 5.463], [1.122, 5.535, 3.315], [2.486, 7.263, 7.519], [7.148, 5.582, 7.947], [0.505, 10.333, 0.117], [3.094, 1.93, 6.754], [9.22, 6.06, 2.35], [5.027, 1.378, 5.161], [3.607, 9.748, 6.16], [2.021, 2.238, 1.592], [2.34, 8.066, 10.066], [7.162, 9.325, 5.083], [8.577, 5.761, 10.321], [9.849, 1.25, 3.197], [3.34, 10.062, 1.284], [5.134, 4.554, 3.748], [0.837, 5.743, 0.488], [4.009, 7.533, 3.797], [0.266, 1.603, 7.064], [7.163, 0.977, 3.147], [10.287, 6.272, 8.146], [9.983, 7.925, 0.427], [7.99, 3.753, 3.479], [1.415, 9.954, 8.087], [10.42, 6.044, 5.78], [8.97, 1.274, 0.425], [4.576, 2.017, 2.508], [1.986, 2.037, 9.489], [7.306, 2.867, 8.806], [7.458, 8.173, 10.369]]}}, "structure_relaxed_by_dft": {"cubic_cell_side_angstrom": 10.441, "positions_angstrom": {"Al": [[5.419, 5.93, 7.551], [8.809, 5.843, 7.0], [7.471, 2.9, 7.032], [6.158, 1.798, 9.809], [1.8, 9.37, 0.691], [5.456, 0.95, 3.527], [3.507, 1.36, 1.216], [10.086, 6.461, 9.838], [7.074, 7.474, 5.178], [4.139, 8.529, 2.272], [2.626, 8.746, 8.471], [1.461, 5.845, 6.934], [0.159, 3.297, 6.639], [10.272, 7.875, 5.595], [6.749, 4.494, 4.467], [7.096, 9.476, 3.302]], "Hf": [[7.139, 4.579, 9.816], [0.117, 1.244, 9.119], [5.165, 0.319, 7.01], [4.194, 3.213, 5.554], [1.154, 2.456, 3.412], [3.118, 5.602, 3.466], [5.66, 8.802, 9.622], [9.64, 4.995, 3.982], [1.682, 0.206, 6.257], [5.172, 3.813, 1.588], [3.497, 7.758, 5.694], [7.623, 6.944, 1.538], [3.429, 3.099, 8.578], [0.56, 7.085, 2.102], [1.143, 3.707, 0.341], [10.386, 9.852, 3.622], [8.822, 9.719, 0.196], [8.23, 9.856, 6.853], [3.515, 6.279, 0.028], [8.465, 2.228, 2.104]], "O": [[1.159, 9.041, 2.295], [5.133, 4.694, 9.984], [2.601, 4.667, 9.584], [9.954, 9.807, 5.677], [1.554, 4.128, 7.251], [8.582, 7.679, 6.465], [6.439, 9.297, 7.712], [7.339, 1.171, 6.678], [2.788, 3.502, 4.149], [0.106, 3.391, 4.87], [4.358, 4.477, 7.231], [4.792, 6.987, 8.86], [5.138, 1.844, 8.24], [4.991, 7.767, 0.895], [6.541, 5.331, 1.46], [7.841, 5.767, 5.077], [4.099, 9.742, 8.679], [2.718, 5.893, 5.456], [8.574, 9.387, 2.257], [4.439, 2.315, 0.054], [10.258, 3.514, 2.134], [8.946, 3.948, 6.874], [3.433, 4.771, 1.575], [6.867, 2.874, 0.776], [2.72, 7.112, 1.875], [5.3, 9.715, 3.005], [5.515, 6.996, 6.088], [6.93, 7.601, 3.332], [1.58, 0.659, 4.247], [6.318, 3.572, 5.869], [9.981, 7.831, 3.866], [10.164, 3.2, 9.586], [9.095, 10.164, 8.634], [6.506, 0.131, 10.251], [1.531, 8.547, 5.454], [1.114, 5.535, 3.31], [2.483, 7.25, 7.517], [7.144, 5.57, 7.939], [0.503, 10.335, 0.128], [3.076, 1.929, 6.738], [9.19, 6.066, 2.351], [5.017, 1.372, 5.151], [3.616, 9.733, 6.164], [2.03, 2.239, 1.591], [2.348, 8.063, 10.055], [7.14, 9.315, 5.091], [8.567, 5.774, 10.321], [9.847, 1.241, 3.169], [3.337, 10.043, 1.282], [5.121, 4.541, 3.746], [0.832, 5.738, 0.492], [4.009, 7.518, 3.797], [0.254, 1.603, 7.064], [7.164, 0.967, 3.135], [10.271, 6.254, 8.134], [10.002, 7.927, 0.412], [7.969, 3.755, 3.465], [1.417, 9.942, 8.084], [10.412, 6.036, 5.769], [8.964, 1.285, 0.414], [4.578, 2.01, 2.499], [1.978, 2.053, 9.483], [7.3, 2.856, 8.79], [7.469, 8.168, 10.336]]}}, "run_times": ["melt and quench on the learned potential PET-MAD-S 1.6, 4 runs (97 to 100 atoms): 4,028 to 4,944 s each on 4 vCPUs (AMD EPYC, Intel Xeon).", "r²SCAN+rVV10 relaxation in VASP, 6 runs (97 to 100 atoms): 232 to 399 s each on 16 vCPUs (AMD EPYC, Intel Xeon).", "r²SCAN response to a field in VASP, 4 runs (97 to 100 atoms): 766 to 1,595 s each on 16 vCPUs (AMD EPYC, Intel Xeon).", "r²SCAN+rVV10 force constants in VASP, 4 runs (97 to 100 atoms): 550 to 874 s each on 16 vCPUs (AMD EPYC, Intel Xeon).", "r²SCAN+rVV10 elastic constants in VASP, 6 runs (97 to 100 atoms): 650 to 1,843 s each on 16 vCPUs (AMD EPYC, Intel Xeon).", "HSE06 levels in VASP, 4 runs (97 to 100 atoms): 132 to 432 s each on 16 vCPUs (AMD EPYC, Intel Xeon).", "r²SCAN optical spectrum in VASP, 4 runs (97 to 100 atoms): 400 to 809 s each on 16 vCPUs (AMD EPYC, Intel Xeon).", "melt and quench on the learned potential PET-MAD-S 1.6 (with VASP's single points, to correct its pressure), 2 runs (97 to 100 atoms): 3,298 to 6,639 s each on 4 vCPUs (AMD EPYC, Intel Xeon)."]}